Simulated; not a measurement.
{"formula": "CaFe2Ga", "space_group": "Pmma", "property": "magnetocrystalline anisotropy and orbital moments", "method": {"name": "r²SCAN with spin–orbit coupling, in the projected form, by second variation, summed by tetrahedra, without the spins' canting", "program": "dft", "known_error": "On 20 ferromagnetic metals in our tests, given their measured structures and orders, it had the measured easy direction for 16 and the anisotropy constant within a factor of two for 10, but another order can reverse its sign. r²SCAN has no unique form for spins that can tilt. On 60 random magnets with small cells, in the DFT code but with smearing, older PAW data and coarser k-meshes, the spin–orbit part in its multicollinear form, which we trust less, differed from the projected form's by a median of 21%, and had the other sign for 6."}, "notes": ["The anisotropy field is 2K/M, the magnetic hardness is √(K/μ₀M²), and the bound on the energy product is for a coercivity as large as that field.", "The anisotropy is for 0 K, and includes the dipolar energy. We haven't tested the orbital moments against measurements.", "An element's sites are numbered as they come in the structure.", "The remaining notes are on the crystal's structure and ground state.", "r²SCAN puts the magnetic metals Cr, Fe and Co too low in energy beside many of their compounds, so one that has been made can seem unstable, most of all where that element is among its competing phases.", "r²SCAN can give a metal moments that are too large, or that the real one lacks, and can choose the wrong order."], "structure": {"cell": {"a": 5.15, "b": 3.928, "c": 7.098}, "sites": [["Ca", "2e", 0.25, 0, 0.3268], ["Fe", "2b", 0, 0.5, 0], ["Fe", "2e", 0.25, 0, 0.9079], ["Ga", "2f", 0.25, 0.5, 0.6886]], "relaxed_in": "r²SCAN", "starting_structure": "a calculated one from the Alexandria database"}, "values": {"anisotropy_constant_MJ_per_m3": 0.34, "anisotropy_energy_meV_per_magnetic_atom": 0.077, "easy_axis": "c", "hard_axis": "b", "direction_is_clear_of_the_k_point_error": true, "anisotropy_field_T": 1.2, "magnetic_hardness_parameter": 0.88, "bound_on_the_energy_product_kJ_per_m3": 111, "spin_magnetisation_T": 0.75, "orbital_moments_μB": {"spins along c": {"Fe1": 0.051, "Fe2": 0.051, "Ga": 0.003}, "spins along a": {"Fe1": 0.048, "Fe2": 0.053, "Ga": -0.004}}}, "ground_state": {"method": "r²SCAN", "program": "dft", "energy_above_hull_meV_per_atom": 139, "magnetic_order": "ferromagnetic"}, "notes_on_the_results": {"notes": ["Spin–orbit coupling is added to the collinear state by second variation. In r²SCAN the spin moments within atomic spheres are Ca −0.10, Fe1 2.66, Fe2 2.61, Ga −0.10 μB.", "The easiest direction is c. Spins along a cost 0.077 meV per magnetic atom more, and along b, the hardest, 0.136. The barrier between the first two is K = 0.344 MJ/m³, to within about 0.012 from the k-points and how they are summed.", "In meV per magnetic atom, the energy along a less that along c is made of +0.182 from spin–orbit coupling in second variation with smearing, −0.006 from removing the smearing and −0.100 from the dipolar fields between the atoms (without a sample's shape). Half the change in each element's spin–orbit energy is Ca +0.000, Fe +0.157, Ga +0.023. That splits what two elements cause together equally between them, and would add up to the first part if second order were exact.", "Orbital moments are means over a site's atoms, projected on orthogonalised (Löwdin) atomic orbitals, in second variation, and positive where parallel to the atom's spin.", "The dipolar part is summed over the spin density of the run without spin–orbit coupling. It leaves out each atom's field on itself, taking an atom to be all the points that lie nearest to it. With touching spheres as the atoms, it would be −0.098 meV per magnetic atom, in place of −0.100.", "In its projected form, r²SCAN sees the spin density only along the direction that is being tested, so a tilt of the spins away from that direction has no exchange field. Symmetry lets the spins cant when they lie along some of these directions. The projected form leaves out the energy of that canting, which can exceed the whole anisotropy, and reverse its sign.", "The finest k-mesh has 2,800 points. The directions' energies are summed on it by tetrahedra, which have no smearing but converge more slowly with the k-mesh. The density, the spin and orbital moments and the elements' shares have a Gaussian smearing of 0.1 eV. The PAW data and the cutoff, of 561 eV, are the defaults of the DFT code."]}, "run_times": {"this_property": ["r²SCAN single point (8 atoms, 350 k-points, spin-polarised): 44 s on 4 vCPUs (Intel Xeon).", "NumPy and SciPy, dipolar sum over the spin density: 6 s on 4 vCPUs (Intel Xeon).", "r²SCAN single point with force-theorem magnetic anisotropy, continued from the converged state (8 atoms, 350 k-points, 2,800-point k-mesh for the non-self-consistent bands, spin-polarised): 5.2 min on 4 vCPUs (Intel Xeon).", "Together these used 24 vCPU-minutes."]}}